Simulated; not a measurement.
{"formula": "Hg2MoO3(SeO3)", "space_group": "Pbcm", "property": "orbital make-up of the electronic states", "method": {"name": "r²SCAN, with Löwdin's projections of the states", "program": "our DFT code", "known_error": "In our tests on 61 crystals, our DFT code and VASP agreed within 0.05 eV on a centre and 1 point on a share nine times in ten, but another choice of orbitals often changes a share by 10 to 60% of itself, and typically moves a centre by 0.1 eV, or by 0.3 for an early metal's d and 0.7 for a metal's p."}, "notes": ["Our DFT code projects the states on free atoms' orbitals, made orthogonal by Löwdin's method, and our own script averages over energy, so counts and shares are approximate.", "A shell's centre is the mean energy of the middle 80% of its filled states, over all its element's atoms, and its marks are the means around their 10% and 90% points. Its count includes its share of the bonds, so a formally empty shell has one too.", "What a shell has below the lowest energy that is counted, as in the 2s bands of N, O and F, is left out, so its count can be short.", "Energies are from the valence-band top, and states are counted down to −12 eV, or −17 for Hg 5d. A shell may have gaps between its marks, so its centre is a mean and needn't be a level. Weight in a distant band can pull a mark far out, and the centre too.", "The shares of the highest filled and the lowest empty state are means over any states that are degenerate with them. Those within 0.3 eV can differ, since a flatter band nearby can outweigh that state.", "These states are calculated without spin–orbit coupling, which would split Hg 5d and Se 4p.", "The remaining notes are on the crystal's structure and ground state.", "The gap in r²SCAN is typically 20 to 30% too narrow, by our tests."], "caution": "Some of these results are doubtful; see the notes after them.", "values": {"filled_shells": {"Hg 5d": {"electrons_per_atom": 9.9, "centre_eV": -4.94, "lower_mark_eV": -6.2, "upper_mark_eV": -3.5}, "Mo 4d": {"electrons_per_atom": 3.4, "centre_eV": -4.49, "lower_mark_eV": -6.2, "upper_mark_eV": -2.8}, "Se 4p": {"electrons_per_atom": 2.1, "centre_eV": -5.08, "lower_mark_eV": -6.8, "upper_mark_eV": -1.6}, "O 2p": {"electrons_per_atom": 4.8, "centre_eV": -2.97, "lower_mark_eV": -6.1, "upper_mark_eV": -1.0}}, "shares_within_0.3_eV_of_the_valence_band_top_percent": {"O 2p": 48, "Hg 5d": 3, "Mo 4d": 2, "Se 4p": 2, "the rest": 45}, "shares_within_0.3_eV_of_the_conduction_band_bottom_percent": {"Mo 4d": 48, "O 2p": 25, "Se 4p": 2, "Hg 5d": 1, "the rest": 23}, "shares_of_the_highest_filled_state_percent": {"O 2p": 47, "Hg 5d": 3, "Mo 4d": 2, "the rest": 48}, "shares_of_the_lowest_empty_state_percent": {"O 2p": 11, "Mo 4d": 10, "Se 4p": 9, "Hg 5d": 3, "the rest": 67}}, "structure": {"cell": {"a": 6.549, "b": 13.422, "c": 7.183}, "sites": [["Hg", "4d", 0.0434, 0.0193, 0.25], ["Hg", "4d", 0.4197, 0.0699, 0.25], ["Mo", "4c", 0.769, 0.25, 0], ["Se", "4d", 0.3464, 0.3495, 0.25], ["O", "4d", 0.2786, 0.4743, 0.25], ["O", "4d", 0.2999, 0.7039, 0.25], ["O", "8e", 0.0658, 0.6545, 0.5524], ["O", "8e", 0.4912, 0.6474, 0.5649]], "relaxed_in": "r²SCAN", "starting_structure": "a calculated one from the Materials Cloud three-dimensional crystals database, as copied in the data set Massive Atomic Diversity"}, "ground_state": {"method": "r²SCAN", "program": "our DFT code", "energy_above_hull_meV_per_atom": 0, "magnetic_order": "none"}, "notes_on_the_results": {"notes": ["The rest of the states lies in shells that aren't named, such as most elements' outer s, or in no orbital, as between the atoms. At the valence-band top and lowest empty state it is so large that the named shells are a poor description. Most metals' empty p shells aren't projected on, so their neighbours' counts and shares take in part of that weight."]}, "run_times": {"this_property": ["Our DFT code, r²SCAN single point with density of states (40 atoms, 48 k-points, 360-point k-mesh for the density of states): 2.5 min on 16 vCPUs (Intel Xeon)."]}}